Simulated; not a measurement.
{"step": "Ni(CH3N(CH3)CH2CHN(CH3)CH3)Cl2* → NiCl2* + CH3N(CH3)CH2CHN(CH3)CH3*", "face": "NiSi₂(111)", "about": "Part of a network of reactions for the thermal atomic layer deposition of NiSi2 on itself. The slab was cut from the crystal at rev-vdW-DF2's lattice (a = 5.437 Å), and is 10.9 Å thick, with its lowest 50% of atoms held and Si outermost. In rev-vdW-DF2 it had the lowest surface energy of 18 endings of 9 low-index faces that aren't polar, each in its smallest cell, at chemical potentials midway between those of the film's equilibria with its two neighbouring solids. In rev-vdW-DF2's tests of this slab with Cl, CO and an adatom, a finer k-mesh than the energies' moved an energy of adsorption by up to 0.02 eV (2.5%), a wider cell (where the site was the same) by 0.009 eV (1.1%), and more held layers by 0.01 eV (1.2%), where the percentages are of those energies' mean size.", "method": "Plane-wave PAW DFT in our DFT code. rev-vdW-DF2 made the structures and vibrations, from starts that learned potentials proposed, and r²SCAN+rVV10, optB88-vdW and RPBE are single points on those structures. optB88-vdW is close kin to rev-vdW-DF2, so their agreement shows little, and RPBE has no dispersion, so it binds large fragments too weakly. A star marks what is adsorbed. Each fragment is alone in its cell on a clean face, where a film that grows is crowded and rough. Energies are electronic, with no zero-point energy unless they say so. The slab is Ni48Si96, with its lowest 72 atoms held, in a cell of 1.54 nm² by 30 Å, with a dipole correction. Its k-mesh is 2×2 shifted for structures and 2×2 shifted for energies, which are extrapolated from a Gaussian smearing of 0.2 eV. Each energy had a search for lower electronic states. rev-vdW-DF2's also tested for a magnet, and the other methods have spin only where it found one. Wavenumbers are with the slab held still, so by the reduced mass the stretch of a bond to one of its atoms is too low, by up to about half where that atom is much the lighter. Reactants and products are each at their lowest found, and apart, from runs that aren't among those timed here. For a metal complex that any cycle doses, a whole silane, H2, O2, O3 and N2O, that is only among the forms in which it lands from the gas. Atoms count as bonded within 1.22 times the sum of their covalent radii plus 0.1 Å, and hollows of different stacking aren't told apart.", "search": "The learned potential PET-MAD began 64 scans, and refined the lowest. Another learned potential climbed from 32 copies of the lowest tops. DFT tried 1 of the lowest paths, and a lower one may exist. Moves between sites and conformers are taken to be faster than the step. One calculator jumped between all these structures, which is the likely cause of any warning on its trajectory's energy.", "known_errors": ["Against 15 barriers of small molecules on Ru, Rh, Ir and NiAl, derived from measurements (three are those of functionals that match molecular beams, one of them RPBE), the mean absolute error was 0.41 eV (46% of the mean size) in rev-vdW-DF2, 0.50 (55%) in r²SCAN+rVV10, 0.35 (39%) in optB88-vdW and 0.16 (18%) in RPBE. On average rev-vdW-DF2 put the 7 from the gas 0.56 eV (77%) too low, the 5 splittings on the surface 0.29 eV (31%) too low and the 3 recombinations 0.28 eV (22%) too high. In rev-vdW-DF2, 29 differences between them of over 0.2 eV (0.87 on average) were 58% off, and 86% had the right sign. So rev-vdW-DF2 missed our pass mark (0.2 eV and 25%, with differences under 50% off and 85% right in sign). RPBE met it. Trends between faces are barely tested. No measured case had a halogen, a precursor or a large ligand, or was on Mo or a silicide.", "In all 26 whole reactions that were checked against tabulated enthalpies (of metal halides, carbonyls and RuO₄), all four methods put the way from the gaseous precursor to the film too far uphill, by a mean 1.6 to 1.9 eV a molecule (47% to 57% of the mean size). Their spread doesn't show this error, and how it's shared among the steps is unknown.", "A random 162 steps were searched again on PET-MAD alone, about three times as hard and from another seed. In rev-vdW-DF2 its top was over 0.1 eV lower (about 14% of a typical barrier) in 24, and that much higher in 11. Only 10 of the lower ones were converged saddles that lead to the products, and those were at most 0.5 eV lower.", "As a test of the program alone, VASP made r²SCAN+rVV10 single points on the same structures for 1099 steps of smaller fragments without spin. Its barriers differed from our DFT code's by a mean 0.004 eV (0.6% of their mean size), and by at most 0.03."], "outcome": "On the lowest proposed path DFT couldn't converge this step's saddle, so the barrier is only an estimate, which may be too high or too low. The top is no stationary point: DFT relaxed it with its reacting coordinates held where PET-MAD's path was highest, and with springs on any other bond within the adsorbate that was about to part. ", "reaction_energy_eV": {"rev-vdW-DF2": -1.52, "r²SCAN+rVV10": -1.07, "optB88-vdW": -1.44, "RPBE": -1.53, "range": "0.46 eV, 33% of their mean size (0.45 eV without RPBE)", "signs": "agree"}, "in_rev-vdW-DF2": {"apart": {"Ni(CH3N(CH3)CH2CHN(CH3)CH3)Cl2*": "C to 1 Si; Cl to 1 Si (×2)", "NiCl2*": "Ni to 1 Ni and 2 Si; Cl to 1 Si (×2)", "CH3N(CH3)CH2CHN(CH3)CH3*": "C to 1 Si; N to 1 Si"}, "at_the_top": {"bonds_to_the_slab_Å": {"C11–Si(s)": [2.03], "Cl25–Si(s)": [2.24], "Cl26–Si(s)": [2.26]}, "own_bonds_Å": {"Ni1–N6": 2.17, "C2–N6": 1.49, "N6–C7": 1.46, "N6–C11": 1.49, "C11–C13": 1.54, "Ni1–N16": 2.09, "C13–N16": 1.5, "N16–C17": 1.48, "N16–C21": 1.48, "Ni1–Cl25": 2.36, "Ni1–Cl26": 2.36}, "bader_charge_e": -1.17, "bader_charges_e": {"Ni1": 0.65, "C2": 0.29, "N6": -0.94, "C7": 0.31, "C11": -0.26, "C13": 0.27, "N16": -0.93, "C17": 0.3, "C21": 0.29, "Cl25": -0.68, "Cl26": -0.68}, "work_function_eV": {"clean": 4.74, "with_it": 3.61}, "moment_of_the_cell_μB": 1.16, "largest_move_of_a_slab_atom_Å": 0.25, "wavenumbers_cm-1": "44 50 65 70 90 121 130 142 150 159 178 184 198 202 217 222 235 238 268 286 297 351 357 387 435 456 473 529 548 629 770 831 916 929 961 1001 1006 1014 1070 1085 1101 1129 1143 1164 1178 1208 1218 1243 1267 1331 1378 1385 1405 1412 1419 1423 1425 1430 1437 1445 1450 1455 1484 2797 2887 2895 2897 2901 2907 2963 2995 2996 3003 3018 3047 3048 3082 3094", "structure_Å": "Ni1 0.00 0.00 2.71; C2 2.55 -1.31 4.37; H3 2.86 -0.37 4.82; H4 3.45 -1.92 4.19; H5 1.89 -1.85 5.06; N6 1.84 -1.10 3.08; C7 1.70 -2.45 2.51; H8 1.11 -3.07 3.19; H9 1.16 -2.40 1.56; H10 2.69 -2.91 2.35; C11 2.61 -0.16 2.21; H12 3.68 -0.47 2.17; C13 2.54 1.23 2.88; H14 2.82 1.98 2.13; H15 3.29 1.32 3.69; N16 1.19 1.56 3.42; C17 1.06 1.43 4.89; H18 1.08 0.38 5.21; H19 0.09 1.85 5.19; H20 1.86 1.99 5.41; C21 0.87 2.97 3.11; H22 1.65 3.64 3.52; H23 0.81 3.12 2.03; H24 -0.10 3.24 3.54; Cl25 -1.78 1.47 2.24; Cl26 -1.41 -1.86 2.34; Si(s) 2.12 -0.21 0.25; Si(s) -1.27 1.66 0.07; Si(s) -1.25 -2.11 0.10"}}, "notes": ["Whatever has over nine atoms other than H is in a wider cell than the rest. Each energy is taken against its own cell's clean slab."], "run_times": ["a search for a fragment's poses with the learned potential PET-MAD (170 atoms): 1,565 s on 16 vCPUs (AMD EPYC).", "a search for a step's saddles with the learned potential PET-MAD (170 atoms): 7,151 s on 16 vCPUs (AMD EPYC).", "rev-vdW-DF2 search for a saddle and its ends in our DFT code, with the learned potential PET-MAD choosing the steps (170 atoms): 9,812 s on 16 vCPUs (Intel Xeon).", "rev-vdW-DF2 relaxation of a slab in our DFT code (144 atoms): 56 s on 16 vCPUs (AMD EPYC).", "rev-vdW-DF2 single point on a slab in our DFT code, with a search for lower electronic states, 3 runs (144 to 170 atoms): 43 to 532 s each on 16 vCPUs (AMD EPYC, Intel Xeon).", "r²SCAN+rVV10 single point on a slab in our DFT code, with a search for lower electronic states, 2 runs (144 to 170 atoms): 229 to 507 s each on 16 vCPUs (AMD EPYC).", "optB88-vdW single point on a slab in our DFT code, with a search for lower electronic states, 2 runs (144 to 170 atoms): 49 to 449 s each on 16 vCPUs (AMD EPYC, Intel Xeon).", "RPBE single point on a slab in our DFT code, with a search for lower electronic states, 2 runs (144 to 170 atoms): 35 to 333 s each on 16 vCPUs (AMD EPYC).", "searches for saddles and their ends with a learned potential, and not DFT (170 atoms): 24 s on one shared H100.", "rev-vdW-DF2 force constants of an adsorbate by finite differences in our DFT code, 5 runs (170 atoms): 1,608 to 4,472 s each on 16 vCPUs (AMD EPYC, Intel Xeon)."]}